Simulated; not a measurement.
{"formula": "LaCuO2", "space_group": "R-3m", "property": "the electronic and static permittivities, Born charges and optical vibrations at Γ", "method": {"name": "the dielectric response, starting from the crystal as relaxed in HSE06+D3", "program": "our DFT code", "run_in": "HSE06+D3", "as_run": ["Our DFT code calculated the response to a field and the vibrations at Γ by perturbation theory in HSE06+D3, for the relaxed crystal."], "by_quantity": ["birefringence: HSE06+D3, of the electrons alone, at long wavelengths; in size", "refractive index: HSE06+D3, of the electrons alone, at long wavelengths"], "in_general": "Perturbation theory gives the electronic permittivity and, except in most magnets, the Born charges. Where it can't take the ground state's functional, another stands in. Harmonic vibrations give the ions' part. Against measurements, r²SCAN's electronic permittivity was typically 5% off (HSE06's 2%), at worst 31% high or 66% low, and the top frequency 3%. Across 120 crystals, r²SCAN's static permittivity was typically 4% off below 20, and 21% above. Our DFT code gives the electrons' response and force constants. A repeat uses VASP. Our own scripts take slopes where runs give only forces or Berry phases, impose symmetry and sum rules, find the modes, and apply Gonze and Lee's formulas."}, "notes": ["Our DFT code calculated the response to a field and the vibrations at Γ by perturbation theory in HSE06+D3, for the relaxed crystal."], "structure": {"cell": {"a": 3.795, "c": 16.931}, "sites": [["La", "3a", 0, 0, 0], ["Cu", "3b", 0, 0, 0.5], ["O", "6c", 0, 0, 0.3939]], "relaxed_in": "HSE06+D3", "starting_structure": "a measured one from the Crystallography Open Database"}, "values": {"electronic_permittivity": 4.06, "static_permittivity": 10.9, "refractive_index": 2.014, "birefringence": 0.132, "lowest_optical_vibration_at_Γ_in_cm⁻¹": 118, "highest_vibration_at_Γ_without_the_longitudinal_shift_in_cm⁻¹": 663, "highest_vibration_at_Γ_with_the_longitudinal_shift_in_cm⁻¹": 719}, "notes_on_the_results": {"notes": ["Electronic permittivity ε∞, with the ions held: 4.23 in the plane of a and b and 3.71 along c, with a mean of 4.06. Well below the gap and above the vibrations, the mean gives a refractive index of 2.014, and the birefringence is 0.132, with the lower index for a field along c.", "Born charges in e, as means over directions: La +4.09 (principal values +3.17, +4.55 and +4.55), Cu +0.32 (principal values −0.19, −0.19 and +1.35), O −2.21.", "Static permittivity, with the ions free and the cell held: 12.8 in the plane of a and b and 7.04 along c, with a mean of 10.9. Of the 6.80 that the ions add to the mean, 3.71 comes from the vibration at 293 cm⁻¹ (kinetic energy 86% O), 1.98 from that at 118 cm⁻¹ (68% Cu and 32% La) and 0.76 from that at 209 cm⁻¹ (44% Cu, 41% La and 16% O). The polar vibrations' mean frequency, weighted by what each adds and taken over inverse squares, is 183 cm⁻¹.", "Optical vibrations at Γ, without the longitudinal shift, in cm⁻¹: 118* (×2), 209*, 293* (×2), 318 (×2), 631*, 663. Those marked * are infrared-active. The lowest one's kinetic energy is 68% Cu and 32% La, and the highest one's 100% O. With the field that a long polar wave brings, the highest frequency in any direction is 719 cm⁻¹, and that vibration's kinetic energy is 78% O and 21% Cu."]}, "run_times": {"this_calculation": ["Our DFT code, HSE06+D3 DFPT Γ-point phonons with their ground state (4 atoms, 196 k-points): 63 s on 16 vCPUs (AMD EPYC).", "Our DFT code, HSE06 single point (4 atoms, 108 k-points): 4 s on 16 vCPUs (AMD EPYC).", "Our DFT code, HSE06 DFPT permittivity and Born charges with their ground state (4 atoms, 108 k-points, 144-point k-mesh for the field's response in a reduced basis, 48-point k-mesh for the exact exchange in that response): 4.9 min on 16 vCPUs (AMD EPYC).", "Together these used 97 vCPU-minutes."]}}